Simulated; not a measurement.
{"formula": "ZrCuZn5", "space_group": "P4/mmm", "property": "electric field gradients and quadrupole couplings", "method": {"name": "r²SCAN", "program": "dft", "known_error": "In our tests on 74 crystals, 83 quadrupole couplings of various elements lay typically 10% from the measured ones, and within 25% four times in five, though small ones can be far off."}, "notes": ["The gradients are for atoms at rest. Vzz is the tensor's principal value of largest size. A coupling is the size of eQVzz/h, for the isotope's tabulated quadrupole moment Q (Stone, IAEA, INDC(NDS)-0833, 2021). A site's number counts its element's sites in the structure's order."], "caution": "Some of these results are doubtful; see the notes after them.", "structure": {"cell": {"a": 4.132, "c": 6.466}, "sites": [["Zr", "1a", 0, 0, 0], ["Cu", "1b", 0, 0, 0.5], ["Zn", "1c", 0.5, 0.5, 0], ["Zn", "4i", 0, 0.5, 0.2956]], "relaxed_in": "r²SCAN", "starting_structure": "a calculated one from the Alexandria database"}, "values": {"sites": {"Zr": {"Vzz_1e21_V_per_m2": -0.11, "asymmetry": 0.0, "isotope": "91Zr", "quadrupole_coupling_size_MHz": 0.46, "highest_NQR_line_MHz": 0.138}, "Cu": {"Vzz_1e21_V_per_m2": -2.08, "asymmetry": 0.0, "Vzz_axis": "along c", "isotope": "63Cu", "quadrupole_coupling_size_MHz": 11.1, "highest_NQR_line_MHz": 5.54}, "Zn1": {"Vzz_1e21_V_per_m2": 5.58, "asymmetry": 0.0, "isotope": "67Zn", "quadrupole_coupling_size_MHz": 16.5, "highest_NQR_line_MHz": 4.94}, "Zn2": {"Vzz_1e21_V_per_m2": 6.04, "asymmetry": 0.42, "isotope": "67Zn", "quadrupole_coupling_size_MHz": 17.8, "highest_NQR_line_MHz": 5.18}}}, "ground_state": {"method": "r²SCAN", "program": "dft", "energy_above_hull_meV_per_atom": 40, "magnetic_order": "none"}, "notes_on_the_results": {"notes": ["By Löwdin's projections, Cu's d orbitals hold 9.79 electrons, and dxy + dx²−y² − (dxz + dyz)/2 − dz² is +0.02, with z along the axis of Vzz. These counts move charge from anions to cations, so they compare only between sites with like neighbours, and to about 0.03 electron. A positive imbalance makes Vzz more positive, but uneven p orbitals, which aren't counted, often outweigh it.", "At Zr, Zn1 and Zn2, a coarser mesh of k-points may change the gradient by up to a quarter, or by 0.04 × 10²¹ V/m² where it is small."]}, "run_times": {"this_property": ["r²SCAN single point with electric field gradients (7 atoms, 3,528 k-points): 15 s on 16 vCPUs (AMD EPYC).", "r²SCAN single point with electric field gradients (7 atoms, 1,690 k-points): 23 s on 4 vCPUs (AMD EPYC).", "r²SCAN single point (7 atoms, 810 k-points): 20 s on 4 vCPUs (AMD EPYC).", "Together these used 6.9 vCPU-minutes."]}}